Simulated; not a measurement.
{"formula": "Y4AuSe3", "space_group": "Cmmm", "property": "relaxed structure and formation energy", "method": {"name": "r²SCAN", "program": "our DFT code", "known_error": "On compounds other than oxides and halides in our tests, it missed measured formation enthalpies by 0.06 eV per atom and volumes by 1.6% on average. Its competing phases and elements may have used any of our builds. Put on one zero, their energies agreed within 0.13 meV per atom in nine of ten, but about one magnetic run in fifty ended in another state."}, "notes": ["A learned potential took the relaxation's first steps, and DFT finished it. No distortion of lower symmetry was looked for, except any that an order of spins or orbitals brings, so the crystal may be unstable against one.", "The values with spin–orbit coupling rest on a further run, with no atom moved. All the others leave it out. In our tests on six compounds, our DFT code and VASP differed by 0.01 eV per atom on average in the coupling's effect on the formation energy.", "The hull is built from a list of measured and predicted phases of these elements, in the same method. Most of those were relaxed by a learned potential and then loosely by DFT, which in a few left the potential's cell as it was.", "In our tests the cohesive energies of 22 transition metals missed by 0.4 eV per atom on average, and a compound carries its elements' errors in proportion.", "The states at the Fermi level are averaged over about 0.1 eV.", "A label such as Y1 counts that element's sites, in the structure's order.", "The formation energy is relative to hcp Y (ferromagnetic in r²SCAN, unlike the real metal; the moments lower that metal by about 40 meV per Y atom), fcc Au and trigonal Se.", "Our list of phases has no other structure of this formula, so none was compared."], "values": {"formation_energy_eV_per_atom": -1.757, "energy_above_hull_meV_per_atom": 25, "cohesive_energy_eV_per_atom": 5.19, "band_gap_eV": 0.0, "states_at_fermi_level_per_eV_per_atom": 0.56, "unenhanced_sommerfeld_coefficient_mJ_per_K2_per_mol_of_atoms": 1.31, "density_g_per_cm3": 6.64, "volume_Å3_per_atom": 24.68, "magnetic_order": "none", "formation_energy_with_spin_orbit_eV_per_atom": -1.775, "band_gap_with_spin_orbit_eV": 0.0, "states_at_fermi_level_with_spin_orbit_per_eV_per_atom": 0.52, "dimensions_of_bonding": 3, "is_polar": false, "nearest_neighbours_Å": {"Y–Au": 2.86, "Y–Se": 2.91}, "neighbours": {"Y1": "2 Au at 2.86 Å and 4 Se (2 at 2.92 and 2 at 2.96 Å)", "Y2": "1 Au at 2.88 Å and 5 Se (4 at 2.91 and 1 at 2.96 Å)", "Au": "6 Y (4 at 2.86 and 2 at 2.88 Å) [octahedron]", "Se1": "6 Y at 2.96 Å", "Se2": "6 Y (4 at 2.91 and 2 at 2.92 Å)"}, "lowest_mixture_of_other_formulas": [{"formula": "Y6AuSe5", "space_group": "C2/m", "share_of_atoms": 0.9, "formation_energy_eV_per_atom": -1.874, "structure_is_from": "Alexandria"}, {"formula": "YAu", "space_group": "Cmcm", "share_of_atoms": 0.1, "formation_energy_eV_per_atom": -0.957, "structure_is_from": "the Materials Project"}], "energy_above_that_mixture_meV_per_atom": 25}, "structure": {"cell": {"a": 8.409, "b": 11.694, "c": 4.016}, "sites": [["Y", "4g", 0.2578, 0, 0], ["Y", "4j", 0, 0.2533, 0.5], ["Au", "2c", 0.5, 0, 0.5], ["Se", "2d", 0, 0, 0.5], ["Se", "4e", 0.25, 0.25, 0]], "relaxed_in": "r²SCAN", "before_relaxation": {"source": "a calculated one from the Alexandria database", "space_group": "Cmmm", "cell": {"a": 8.417, "b": 11.711, "c": 4.032}, "sites": [["Y", "4g", 0.2533, 0, 0], ["Y", "4j", 0, 0.2509, 0.5], ["Au", "2c", 0.5, 0, 0.5], ["Se", "2d", 0, 0, 0.5], ["Se", "4e", 0.25, 0.25, 0]]}}, "notes_on_the_results": {"notes": ["Through its 4 Se, Y1 shares edges with 5 Y, and corners with 10 Y (Y–Se–Y 86 to 180°). Through its 5 Se, Y2 shares edges with 8 Y, and corners with 9 Y (Y–Se–Y 88 to 180°). That count leaves out Au.", "No lower state came from starting with parallel or opposed spins. The first, coarse run had moments, which died in the relaxation."]}, "run_times": {"relaxation_and_ground_state": ["The learned potential PET-MAD, first guess at the structure, which DFT may not use (8 atoms): 12 s on 4 vCPUs (AMD EPYC).", "Our DFT code, r²SCAN single point, 9 runs (8 atoms): from 5 s (168 k-points, light settings) to 17 s (168 k-points, spin-polarised, light settings) on 4 vCPUs (AMD EPYC), summing to 93 s.", "Our DFT code, r²SCAN single point, 3 runs (16 atoms, spin-polarised, light settings): from 14 s (108 k-points) to 15 s (84 k-points) on 16 vCPUs (AMD EPYC), summing to 43 s.", "Our DFT code, r²SCAN relaxation (8 atoms, 225 k-points, spin-polarised, 5 steps): 9 s on 16 vCPUs (AMD EPYC).", "Our DFT code, r²SCAN single point with band energies (8 atoms, 240 k-points, bands at 185 k-points): 11 s on 16 vCPUs (AMD EPYC).", "Our DFT code, r²SCAN single point with density of states (8 atoms, 96 k-points, 768-point k-mesh for the density of states): 16 s on 4 vCPUs (AMD EPYC).", "Our DFT code, r²SCAN+SOC single point with density of states (8 atoms, 96 k-points, 768-point k-mesh for the density of states): 21 s on 16 vCPUs (AMD EPYC).", "Together these used 30 vCPU-minutes."]}}